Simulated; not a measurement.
{"formula": "La2Pt3Zn", "space_group": "Fmmm", "property": "orbital make-up of the electronic states", "method": {"name": "r²SCAN, with Löwdin's projections of the states", "program": "our DFT code", "known_error": "In our tests on 61 crystals, our DFT code and VASP agreed within 0.05 eV on a centre and 1 point on a share nine times in ten, but another choice of orbitals often changes a share by 10 to 60% of itself, and typically moves a centre by 0.1 eV, or by 0.3 for an early metal's d and 0.7 for a metal's p."}, "notes": ["Our DFT code projects the states on free atoms' orbitals, made orthogonal by Löwdin's method, and our own script averages over energy, so counts and shares are approximate.", "A shell's centre is the mean energy of the middle 80% of its filled states, over all its element's atoms, and its marks are the means around their 10% and 90% points. Its count includes its share of the bonds, so a formally empty shell has one too.", "In our tests against measurement (in arXiv:1505.05245 and arXiv:2007.11150), r²SCAN put the d states of Zn and Cd 1.6 to 3.2 eV too high.", "Energies are from the Fermi level, and states are counted down to −12 eV, or −17 for La 5d and Zn 3d. A shell may have gaps between its marks, so its centre is a mean and needn't be a level. Weight in a distant band can pull a mark far out, and the centre too.", "Densities of states are of both spins, and are converged to about 5%, except beside narrow peaks and in dips. Those at the Fermi level are averaged over about 0.1 eV, so beside a steep edge they take in its tail.", "The rest of the states lies in shells that aren't named, such as most elements' outer s, or in no orbital, as between the atoms. Most metals' empty p shells aren't projected on, so their neighbours' counts and shares take in part of that weight.", "The d shell of La is wide enough to take in part of the neighbours' states, so its weight in the filled states and at the Fermi level can be too high.", "The f shell of La is empty in the free atom, so its count is mixed in from other states, and its weight in the filled states and at the Fermi level depends much on the projection.", "These states are calculated without spin–orbit coupling, which would split Pt 5d."], "values": {"filled_shells": {"La 5d": {"electrons_per_atom": 2.1, "centre_eV": -3.0, "lower_mark_eV": -5.5, "upper_mark_eV": -0.4}, "La 4f": {"electrons_per_atom": 0.2, "centre_eV": -2.37, "lower_mark_eV": -4.5, "upper_mark_eV": -0.3}, "Pt 5d": {"electrons_per_atom": 9.1, "centre_eV": -3.2, "lower_mark_eV": -4.7, "upper_mark_eV": -1.7}, "Zn 3d": {"electrons_per_atom": 9.9, "centre_eV": -7.51, "lower_mark_eV": -7.6, "upper_mark_eV": -7.1}}, "states_at_the_fermi_level_per_eV_per_atom": 0.58, "mean_states_per_eV_per_atom_in_ranges_from_the_fermi_level": {"−1.5 to 0 eV": 0.42, "−0.3 to 0 eV": 0.51, "0 to 0.3 eV": 0.72, "0 to 1.5 eV": 0.77}, "shares_at_the_fermi_level_percent": {"La 5d": 45, "Pt 5d": 19, "La 4f": 5, "the rest": 31}, "states_at_the_fermi_level_per_eV_per_atom_of_its_element": {"La 5d": 0.77, "La 4f": 0.082, "Pt 5d": 0.22, "Zn 3d": 0.009}}, "structure": {"cell": {"a": 7.826, "b": 9.297, "c": 14.91}, "sites": [["La", "8f", 0.25, 0.25, 0.25], ["La", "8g", 0.2485, 0, 0], ["Pt", "8i", 0, 0, 0.1616], ["Pt", "16m", 0, 0.2339, 0.4093], ["Zn", "8i", 0, 0, 0.3291]], "relaxed_in": "r²SCAN", "starting_structure": "a calculated one from the Alexandria database"}, "ground_state": {"method": "r²SCAN", "program": "our DFT code", "energy_above_hull_meV_per_atom": 53, "magnetic_order": "none"}, "notes_on_the_results": {"notes": ["Within 1.5 eV of the Fermi level the density of states, per eV and atom and averaged over about 0.1 eV, is highest (0.94) at +1.45 eV. Within 1.5 eV of the Fermi level it is lowest (0.23) at −1.10 eV."]}, "run_times": {"this_property": ["Our DFT code, r²SCAN single point with density of states (12 atoms, 7×7×7 k-mesh, 12×12×12 k-mesh for the density of states): 55 s on 16 vCPUs (AMD EPYC)."]}}